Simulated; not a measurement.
{"material": "amorphous Ti₇₇Ba₂₃ oxide", "family": "optical oxide films and glasses", "design": {"base": "Ti", "second": "Ba", "second_percent": 23, "third": null, "third_percent": 0, "fourth": null, "fourth_percent": 0}, "nominal_atomic_percent": {"Ba": 8.3, "O": 63.9, "Ti": 27.8}, "method": "One cell of this glass, which learned potentials quenched from the melt and DFT then relaxed. One cell's values scatter about the glass's. Springs kept the hot anions from pairing. So fast a quench leaves more disorder than a real glass has, and the composition may really crystallise or unmix. VASP then calculated the cells in r²SCAN+rVV10 at one k-point, without spin. A cell counts as relaxed if no force is over 0.15 eV/Å. A learned potential proposes how the ions follow a strain or a field, and directions in which it slides are pinned. That can leave one cell's modulus a fifth too high. The moduli are Voigt's averages, an upper bound. Neighbours are counted within 1.32 times the cation's usual distance to its three nearest anions, and their means are over the cations. The mean bond length averages each kind of bond's median. The formation energy is from the elements' crystals and molecules, whose runs had their own cutoff and k-meshes, with no correction. The electrons' responses are plain r²SCAN's. The spectrum is of independent electrons on a finer mesh, with the empty bands raised by HSE06's shift. Tauc's line is fitted where α is 30,000 to 200,000 per cm, and no gap is given where it ends well below the cells' lowest transitions. The index is at 633 nm, from ε∞ in a finite field, with that spectrum's dispersion.", "check_against_measurements": {"summary": "Against measurements on dense films and bulk glasses of oxides and oxynitrides, this method's mean error, and its root-mean-square error in a change, were: density 1% low and 5% (45 cases); Young's modulus 18% low and 21% (29 cases); index 1% high and 3% (34 cases); dielectric constant κ 3% low and 37% (76 cases); Tauc gap 13% low and 23% (31 cases, and 1 with no value). Over amorphous materials of all sorts, they were 1% high and 2% for 50 bond lengths, and 1% high and 13% for 53 coordination numbers. No formation energy or thermal conductivity was compared.", "properties": {"density": {"bar": "met", "least_change_taken_as_resolved": "12%"}, "Young's modulus": {"bar": "missed, with an error in a change of 21% (23% among films), against a bar of 11% and 64% for predicting no change", "least_change_taken_as_resolved": "26%"}, "refractive index": {"bar": "missed, with an error in a change of 4.1% among films, against a bar of 3.5% and 19% for predicting no change", "least_change_taken_as_resolved": "7%"}, "dielectric constant κ": {"bar": "missed, with an error in a change of 37% (45% among films), against a bar of 15% and 90% for predicting no change", "least_change_taken_as_resolved": "57%"}, "Tauc gap": {"bar": "missed, with an error in a change of 23%, against a bar of 9% and 39% for predicting no change", "least_change_taken_as_resolved": "26%"}, "mean bond length": {"bar": "missed, with an error in a change of 2.7% among films, against a bar of 2% and 22% for predicting no change", "least_change_taken_as_resolved": "4%"}, "mean coordination number": {"bar": "missed, with an error in a change of 13% (15% among films), against a bar of 10% and 69% for predicting no change", "least_change_taken_as_resolved": "17%"}}}, "atoms_in_the_cell": {"Ba": 9, "O": 65, "Ti": 28}, "density_g_per_cm3": 4.332, "youngs_modulus_gpa": 75.715, "mean_coordination": 6.189, "mean_bond_length_angstrom": 2.239, "formation_energy_ev_per_atom": -3.369, "static_dielectric_constant": 23.734, "refractive_index": 2.166, "tauc_gap_ev": 4.308, "bulk_modulus_gpa": 71.18, "shear_modulus_gpa": 28.621, "electronic_dielectric_constant": 4.465, "hse06_gap_between_levels_at_gamma_ev": 4.406, "failures": [], "structure_from_the_learned_potential": {"cubic_cell_side_angstrom": 11.155, "positions_angstrom": {"Ba": [[6.675, 2.459, 6.162], [7.174, 6.022, 7.318], [1.501, 2.888, 2.912], [10.475, 8.574, 9.583], [3.085, 9.461, 0.228], [1.671, 5.468, 10.161], [1.05, 1.346, 9.685], [10.829, 0.181, 6.064], [7.213, 5.354, 3.172]], "O": [[9.188, 7.167, 2.533], [1.115, 5.73, 1.677], [3.751, 4.752, 3.046], [11.024, 7.869, 4.453], [1.92, 1.683, 7.104], [3.595, 0.418, 9.74], [5.25, 8.205, 10.494], [9.019, 0.201, 4.233], [8.808, 6.175, 5.152], [2.139, 8.09, 9.423], [4.05, 6.708, 6.485], [5.939, 4.854, 0.996], [9.654, 9.786, 2.139], [4.882, 2.259, 1.885], [8.168, 9.153, 0.085], [2.412, 1.046, 0.96], [6.363, 8.352, 6.652], [10.238, 6.483, 0.065], [5.04, 2.419, 9.936], [2.425, 8.624, 5.263], [1.567, 10.352, 7.745], [2.849, 0.048, 5.103], [0.204, 2.861, 5.39], [10.297, 1.597, 2.173], [10.586, 4.796, 3.422], [9.434, 5.662, 8.87], [7.698, 8.728, 3.919], [0.469, 10.292, 0.231], [2.295, 6.193, 4.329], [6.426, 7.71, 1.803], [0.412, 5.329, 5.988], [6.811, 10.272, 2.336], [5.682, 4.78, 5.109], [9.155, 10.509, 8.332], [2.877, 3.901, 8.305], [8.691, 3.157, 4.223], [4.59, 5.629, 9.838], [3.778, 6.551, 1.075], [6.725, 1.162, 3.763], [8.86, 3.55, 10.044], [5.411, 0.305, 0.339], [7.993, 8.145, 8.65], [2.989, 3.948, 5.63], [4.727, 0.965, 7.352], [3.915, 9.5, 7.208], [5.486, 9.795, 4.711], [1.013, 10.715, 3.187], [4.006, 9.743, 2.668], [6.419, 10.19, 8.987], [0.854, 7.652, 7.189], [5.743, 4.06, 7.818], [9.009, 4.028, 6.709], [7.091, 1.518, 8.734], [7.277, 6.489, 10.539], [7.788, 1.889, 1.517], [7.301, 10.977, 6.238], [4.84, 7.357, 4.105], [3.235, 3.528, 0.294], [9.09, 8.866, 6.198], [9.611, 1.054, 10.739], [2.021, 8.237, 2.551], [9.883, 1.882, 8.076], [9.083, 4.568, 1.226], [0.418, 3.889, 8.299], [0.135, 3.21, 0.247]], "Ti": [[5.369, 0.684, 9.038], [4.547, 3.958, 9.03], [9.21, 7.79, 4.657], [9.797, 3.852, 8.325], [3.9, 1.57, 0.207], [8.746, 0.959, 9.107], [5.378, 6.491, 0.062], [10.238, 4.279, 5.197], [10.356, 5.829, 1.905], [4.735, 8.361, 5.921], [5.483, 8.741, 3.094], [9.665, 2.712, 0.498], [7.219, 10.606, 4.46], [6.919, 8.721, 9.999], [1.703, 3.486, 6.823], [8.679, 1.697, 3.257], [8.798, 5.48, 10.581], [4.441, 4.057, 1.535], [1.074, 7.036, 5.459], [2.456, 9.706, 3.776], [6.288, 0.916, 1.809], [3.088, 0.183, 6.839], [10.995, 10.9, 1.751], [8.144, 8.785, 1.896], [2.53, 6.525, 2.499], [4.041, 5.392, 5.08], [2.271, 8.657, 7.764], [7.793, 9.51, 7.32]]}}, "structure_relaxed_by_dft": {"cubic_cell_side_angstrom": 11.15, "positions_angstrom": {"Ba": [[6.644, 2.458, 6.14], [7.188, 6.03, 7.283], [1.485, 2.904, 2.867], [10.475, 8.555, 9.583], [3.081, 9.457, 0.24], [1.694, 5.456, 10.165], [1.04, 1.34, 9.675], [10.821, 0.203, 6.078], [7.23, 5.353, 3.158]], "O": [[9.191, 7.161, 2.527], [1.126, 5.726, 1.669], [3.74, 4.764, 3.039], [11.033, 7.871, 4.45], [1.92, 1.688, 7.098], [3.595, 0.422, 9.743], [5.244, 8.201, 10.477], [9.015, 0.19, 4.235], [8.82, 6.173, 5.138], [2.12, 8.096, 9.437], [4.054, 6.686, 6.476], [5.92, 4.857, 1.008], [9.656, 9.772, 2.156], [4.889, 2.238, 1.904], [8.17, 9.145, 0.084], [2.4, 1.05, 0.953], [6.34, 8.36, 6.671], [10.236, 6.467, 0.059], [5.012, 2.431, 9.938], [2.43, 8.61, 5.273], [1.554, 10.362, 7.763], [2.875, 0.029, 5.112], [0.205, 2.857, 5.384], [10.286, 1.592, 2.165], [10.586, 4.8, 3.419], [9.421, 5.664, 8.853], [7.692, 8.706, 3.906], [0.467, 10.291, 0.242], [2.303, 6.206, 4.326], [6.428, 7.697, 1.797], [0.43, 5.311, 5.991], [6.82, 10.254, 2.332], [5.69, 4.769, 5.085], [9.16, 10.507, 8.316], [2.885, 3.911, 8.277], [8.694, 3.144, 4.219], [4.564, 5.619, 9.857], [3.775, 6.604, 1.081], [6.725, 1.144, 3.757], [8.863, 3.557, 10.035], [5.421, 0.303, 0.329], [7.994, 8.144, 8.649], [2.981, 3.951, 5.609], [4.726, 0.963, 7.36], [3.899, 9.492, 7.219], [5.493, 9.766, 4.707], [1.011, 10.729, 3.202], [4.003, 9.75, 2.677], [6.43, 10.197, 8.984], [0.845, 7.648, 7.193], [5.769, 4.073, 7.827], [9.003, 4.027, 6.698], [7.073, 1.54, 8.733], [7.27, 6.481, 10.539], [7.783, 1.883, 1.511], [7.292, 10.969, 6.236], [4.827, 7.34, 4.099], [3.22, 3.52, 0.33], [9.079, 8.856, 6.184], [9.6, 1.07, 10.718], [2.005, 8.244, 2.563], [9.863, 1.882, 8.057], [9.081, 4.561, 1.227], [0.422, 3.871, 8.309], [0.14, 3.213, 0.254]], "Ti": [[5.379, 0.687, 9.045], [4.549, 3.967, 9.013], [9.217, 7.792, 4.64], [9.793, 3.855, 8.313], [3.894, 1.568, 0.204], [8.734, 0.956, 9.089], [5.374, 6.497, 0.068], [10.233, 4.28, 5.187], [10.363, 5.829, 1.892], [4.714, 8.352, 5.926], [5.473, 8.724, 3.095], [9.656, 2.713, 0.498], [7.224, 10.588, 4.456], [6.917, 8.722, 9.993], [1.691, 3.494, 6.805], [8.676, 1.682, 3.254], [8.788, 5.467, 10.567], [4.448, 4.025, 1.556], [1.077, 7.032, 5.466], [2.452, 9.704, 3.783], [6.291, 0.904, 1.808], [3.089, 0.189, 6.85], [10.99, 10.891, 1.766], [8.142, 8.77, 1.893], [2.533, 6.535, 2.496], [4.043, 5.387, 5.059], [2.252, 8.667, 7.777], [7.789, 9.507, 7.311]]}}, "run_times": ["melt and quench on the learned potential PET-MAD-S 1.6 (with VASP's single points, to correct its pressure), 6 runs (100 to 102 atoms): 5,471 to 10,446 s each on 4 vCPUs (AMD EPYC, Intel Xeon).", "r²SCAN+rVV10 relaxation in VASP, 6 runs (100 to 102 atoms): 518 to 841 s each on 16 vCPUs (AMD EPYC, Intel Xeon).", "r²SCAN response to a field in VASP, 4 runs (100 to 102 atoms): 1,205 to 2,543 s each on 16 vCPUs (AMD EPYC, Intel Xeon).", "r²SCAN+rVV10 force constants in VASP, 4 runs (100 to 102 atoms): 703 to 1,462 s each on 16 vCPUs (AMD EPYC, Intel Xeon).", "r²SCAN+rVV10 elastic constants in VASP, 6 runs (100 to 102 atoms): 1,264 to 3,909 s each on 16 vCPUs (AMD EPYC, Intel Xeon).", "HSE06 levels in VASP, 4 runs (100 to 102 atoms): 213 to 497 s each on 16 vCPUs (AMD EPYC, Intel Xeon).", "r²SCAN optical spectrum in VASP, 4 runs (100 to 102 atoms): 766 to 1,195 s each on 16 vCPUs (AMD EPYC, Intel Xeon)."]}